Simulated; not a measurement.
{"formula": "CuBC4N4", "space_group": "P-43m", "property": "effective masses", "method": {"name": "r²SCAN without spin–orbit coupling or phonons, as the bare bands' conductivity masses, averaged over each edge's carriers at 300 K", "program": "The DFT code and BoltzTraP2 26.3.1"}, "notes": ["The distance to the next band is the least at one k-point, among the states within 0.1 eV of the edge.", "Spin–orbit coupling splits a degenerate valence top, and in our tests on nine cubic crystals made the holes' density-of-states mass 1.8 times lighter.", "Coordinates of k are in the reciprocal axes of the conventional cell.", "The remaining notes are on the crystal's structure and ground state.", "The gap in r²SCAN is typically 20 to 30% too narrow, by our tests."], "caution": "Some of these results are doubtful; see the notes after them.", "structure": {"cell": {"a": 5.385}, "sites": [["Cu", "1a", 0, 0, 0], ["B", "1b", 0.5, 0.5, 0.5], ["C", "4e", 0.3303, 0.3303, 0.3303], ["N", "4e", 0.2067, 0.2067, 0.2067]], "relaxed_in": "r²SCAN", "starting_structure": "a measured one from the Crystallography Open Database"}, "values": {"electron_mass_mₑ": 4.1, "electron_density_of_states_mass_mₑ": 12, "effective_density_of_conduction_states_at_300_K_per_cm3": 1.1e+21, "conduction_bottom_at": "near k = (0.16, 0.16, 0.16)", "distance_to_the_next_conduction_band_eV": 0.0, "hole_mass_mₑ": 6.5, "hole_density_of_states_mass_mₑ": 20, "effective_density_of_valence_states_at_300_K_per_cm3": 2.2e+21, "valence_top_at": "M", "distance_to_the_next_valence_band_eV": 0.0}, "ground_state": {"method": "r²SCAN", "program": "dft", "energy_above_hull_meV_per_atom": 492, "magnetic_order": "none"}, "notes_on_the_results": {"notes": ["Two bands meet at the valence top."], "on_the_method": {"known_error": "We have no test on bands as narrow as its electrons' and holes', whose masses depend strongly on the functional, and whose real carriers often hop as small polarons."}}, "run_times": {"this_property": ["r²SCAN single point with band energies, 3 runs (10 atoms, 54 k-points): from 6 s (bands at 30 k-points) to 7 s (bands at 28 k-points) on 4 vCPUs (AMD EPYC), summing to 19 s.", "r²SCAN single point with band energies, 3 runs (10 atoms, 54 k-points): from 7 s (bands at 156 k-points) to 12 s (bands at 320 k-points) on 16 vCPUs (AMD EPYC), summing to 31 s.", "BoltzTraP2, band interpolation and Boltzmann transport (10 atoms, 7 bands, 174 irreducible k-points): 6 s on 4 vCPUs (AMD EPYC).", "Together these used 9.9 vCPU-minutes."]}}